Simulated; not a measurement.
{"series": "Ni(CH3C(CH2)CH3)Cl* → NiCl* + CH3C(CH2)CH3*, on the clean faces of conductors", "what_changes": "the face", "about": "These values are gathered from the members' own records, and the series may have further members that aren't given here. A pair of members is compared in the methods that have both. The methods disagree on it if two put it in opposite orders, each by more than any stated margin, and it's otherwise too close to tell if one is within that margin. Signs are counted likewise. A percentage is null where the mean size is within the margin. Agreement between methods doesn't show that they're right.", "quantities": [{"quantity": "the reaction's energy, in eV", "methods_and_checks": ["Plane-wave PAW DFT. rev-vdW-DF2 made the structures and vibrations, from starts that learned potentials proposed, and r²SCAN+rVV10, optB88-vdW and RPBE are single points on those structures. optB88-vdW is close kin to rev-vdW-DF2, so their agreement shows little, and RPBE has no dispersion, so it binds large fragments too weakly. A star marks what is adsorbed. Each fragment is alone in its cell on a clean face, where a film that grows is crowded and rough. Energies are electronic, with no zero-point energy unless they say so. Against 9 binding energies of H, O and small molecules on Ru, Rh and Ir, derived from measurements, the mean absolute error was 0.33 eV (29% of the mean size) in rev-vdW-DF2, 0.49 (43%) in r²SCAN+rVV10, 0.33 (29%) in optB88-vdW and 0.29 (25%) in RPBE. In rev-vdW-DF2, all of them were too strong. RPBE's error is mostly that of NH₃ and two alkanes, which it binds too weakly or not at all. In rev-vdW-DF2, 7 differences between them of over 0.2 eV (0.61 on average) were 25% off, and 100% had the right sign. So rev-vdW-DF2 missed our pass mark (0.2 eV and 25%, with differences under 50% off and 85% right in sign). Trends between faces are barely tested. No measured case had a halogen, a precursor or a large ligand, or was on Mo or a compound. In all 26 whole reactions that were checked against tabulated enthalpies (of metal halides, carbonyls and RuO₄), all four methods put the way from the gaseous precursor to the film too far uphill, by a mean 1.6 to 1.9 eV a molecule (47% to 57% of the mean size). Their spread doesn't show this error, and how it's shared among the steps is unknown."], "members": [{"member": "NiAl(100)", "note": "Ni(CH3C(CH2)CH3)Cl* is 0.15 eV higher in rev-vdW-DF2 in the lowest pose found with no bond past the usual limit.", "rev-vdW-DF2": -0.22, "r²SCAN+rVV10": -0.11, "optB88-vdW": -0.26, "RPBE": -0.37}, {"member": "NiAl(110)", "rev-vdW-DF2": 0.75, "r²SCAN+rVV10": 0.87, "optB88-vdW": 0.69, "RPBE": 0.68}, {"member": "Ni₂Al₃(10-11)", "rev-vdW-DF2": -0.39, "r²SCAN+rVV10": -0.26, "optB88-vdW": -0.47, "RPBE": -0.32}], "agreement": {"margin": 0.05, "all methods but RPBE": {"on_each_member's_sign": {"agree": 3, "disagree": 0}, "on_each_pair's_order": {"agree": 3, "disagree": 0}}, "all methods": {"on_each_member's_sign": {"agree": 3, "disagree": 0}, "on_each_pair's_order": {"agree": 2, "disagree": 0, "too_close_to_tell": 1}}, "r²SCAN+rVV10 against rev-vdW-DF2": {"on_each_member's_sign": {"agree": 3, "disagree": 0}, "on_each_pair's_order": {"agree": 3, "disagree": 0}, "mean_difference": 0.12, "mean_absolute_difference_as_percent_of_the_mean_size": 26.5, "mean_absolute_difference_in_changes_between_members_as_percent_of_their_mean_size": 1.8}, "optB88-vdW against rev-vdW-DF2": {"on_each_member's_sign": {"agree": 3, "disagree": 0}, "on_each_pair's_order": {"agree": 3, "disagree": 0}, "mean_difference": -0.06, "mean_absolute_difference_as_percent_of_the_mean_size": 13.2, "mean_absolute_difference_in_changes_between_members_as_percent_of_their_mean_size": 3.5}, "RPBE against rev-vdW-DF2": {"on_each_member's_sign": {"agree": 3, "disagree": 0}, "on_each_pair's_order": {"agree": 2, "disagree": 0, "too_close_to_tell": 1}, "mean_difference": -0.05, "mean_absolute_difference_as_percent_of_the_mean_size": 21.3, "mean_absolute_difference_in_changes_between_members_as_percent_of_their_mean_size": 19.3}}}, {"quantity": "the barrier, as the rise from the reactants to the highest of them, the top and the products, in eV", "methods_and_checks": ["Plane-wave PAW DFT. rev-vdW-DF2 made the structures and vibrations, from starts that learned potentials proposed, and r²SCAN+rVV10, optB88-vdW and RPBE are single points on those structures. optB88-vdW is close kin to rev-vdW-DF2, so their agreement shows little, and RPBE has no dispersion, so it binds large fragments too weakly. A star marks what is adsorbed. Each fragment is alone in its cell on a clean face, where a film that grows is crowded and rough. Energies are electronic, with no zero-point energy unless they say so. Against 15 barriers of small molecules on Ru, Rh, Ir and NiAl, derived from measurements (three are those of functionals that match molecular beams, one of them RPBE), the mean absolute error was 0.41 eV (46% of the mean size) in rev-vdW-DF2, 0.50 (55%) in r²SCAN+rVV10, 0.35 (39%) in optB88-vdW and 0.16 (18%) in RPBE. On average rev-vdW-DF2 put the 7 from the gas 0.56 eV (77%) too low, the 5 splittings on the surface 0.29 eV (31%) too low and the 3 recombinations 0.28 eV (22%) too high. In rev-vdW-DF2, 29 differences between them of over 0.2 eV (0.87 on average) were 58% off, and 86% had the right sign. So rev-vdW-DF2 missed our pass mark (0.2 eV and 25%, with differences under 50% off and 85% right in sign). RPBE met it. Trends between faces are barely tested. No measured case had a halogen, a precursor or a large ligand, or was on Mo or a silicide. In all 26 whole reactions that were checked against tabulated enthalpies (of metal halides, carbonyls and RuO₄), all four methods put the way from the gaseous precursor to the film too far uphill, by a mean 1.6 to 1.9 eV a molecule (47% to 57% of the mean size). Their spread doesn't show this error, and how it's shared among the steps is unknown."], "members": [{"member": "NiAl(100)", "note": "The Ni–C distance is already 2.37 Å in the minimum before this saddle, as such a bond is stretched in the reactant too. Ni(CH3C(CH2)CH3)Cl* is 0.15 eV higher in rev-vdW-DF2 in the lowest pose found with no bond past the usual limit. ", "rev-vdW-DF2": 0.61, "r²SCAN+rVV10": 0.64, "optB88-vdW": 0.61, "RPBE": 0.64}, {"member": "NiAl(110)", "note": "On the lowest proposed path DFT couldn't converge this step's saddle, so the barrier is only an estimate, which may be too high or too low.", "rev-vdW-DF2": 1.36, "r²SCAN+rVV10": 1.35, "optB88-vdW": 1.37, "RPBE": 1.55}, {"member": "Ni₂Al₃(10-11)", "rev-vdW-DF2": 0.71, "r²SCAN+rVV10": 0.85, "optB88-vdW": 0.62, "RPBE": 0.52}], "agreement": {"margin": 0.05, "all methods but RPBE": {"on_each_member's_sign": {"agree": 3, "disagree": 0}, "on_each_pair's_order": {"agree": 2, "disagree": 0, "too_close_to_tell": 1}}, "all methods": {"on_each_member's_sign": {"agree": 3, "disagree": 0}, "on_each_pair's_order": {"agree": 2, "disagree": 1}}, "r²SCAN+rVV10 against rev-vdW-DF2": {"on_each_member's_sign": {"agree": 3, "disagree": 0}, "on_each_pair's_order": {"agree": 3, "disagree": 0}, "mean_difference": 0.0533, "mean_absolute_difference_as_percent_of_the_mean_size": 6.7, "mean_absolute_difference_in_changes_between_members_as_percent_of_their_mean_size": 20.0}, "optB88-vdW against rev-vdW-DF2": {"on_each_member's_sign": {"agree": 3, "disagree": 0}, "on_each_pair's_order": {"agree": 2, "disagree": 0, "too_close_to_tell": 1}, "mean_difference": -0.0267, "mean_absolute_difference_as_percent_of_the_mean_size": 3.7, "mean_absolute_difference_in_changes_between_members_as_percent_of_their_mean_size": 13.3}, "RPBE against rev-vdW-DF2": {"on_each_member's_sign": {"agree": 3, "disagree": 0}, "on_each_pair's_order": {"agree": 2, "disagree": 1}, "mean_difference": 0.01, "mean_absolute_difference_as_percent_of_the_mean_size": 15.3, "mean_absolute_difference_in_changes_between_members_as_percent_of_their_mean_size": 50.7}}}]}